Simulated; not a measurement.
{"formula": "C4H5DyN2O7S", "space_group": "P2_1/c", "property": "Bader charges", "method": {"name": "r²SCAN+rVV10, with Bader's analysis of the density", "program": "our DFT code", "known_error": "In our tests on ten compounds of lanthanides with 4f in the core, our DFT code's charge on the lanthanide was 0.03 to 0.08 e higher than VASP's, and no other element's differed by more."}, "notes": ["Sites are numbered by element in the order of the structure's list, and are given only where an element's atoms differ by 0.05 e or more.", "A Bader charge is not an oxidation state: in a salt it's usually smaller, and in an alloy it also counts how the atoms share the space.", "Our own script averages the atoms' charges, and gives any maximum of the density on a bond between two like atoms of a non-metal or metalloid to those atoms.", "The remaining notes are on the crystal's structure and ground state.", "Dy is calculated as trivalent, with its 4f electrons held in the core, so their moment and levels are left out. Its PAW file is pslibrary's, regenerated with an added f projector that was set by agreement with VASP.", "The gap in r²SCAN+rVV10 is usually too narrow, but the 4f levels that are left out, above all Pr's and Tb's, can really lie inside a wide gap, and make the real one narrower still."], "structure": {"cell": {"a": 11.055, "b": 6.403, "c": 11.995, "beta": 107.7}, "sites": [["Dy", "4e", 0.1599, 0.1362, 0.1057], ["C", "4e", 0.2742, 0.2239, 0.891], ["C", "4e", 0.3889, 0.2344, 0.9918], ["C", "4e", 0.485, 0.7379, 0.9976], ["C", "4e", 0.4891, 0.2288, 0.1763], ["O", "4e", 0.0424, 0.0215, 0.2245], ["O", "4e", 0.0502, 0.6795, 0.5099], ["O", "4e", 0.133, 0.0103, 0.6004], ["O", "4e", 0.1754, 0.1563, 0.9128], ["O", "4e", 0.1991, 0.6227, 0.9389], ["O", "4e", 0.2623, 0.6967, 0.627], ["O", "4e", 0.2791, 0.2188, 0.2923], ["N", "4e", 0.3746, 0.2135, 0.1012], ["N", "4e", 0.4238, 0.7434, 0.8805], ["H", "4e", 0.0359, 0.0585, 0.8102], ["H", "4e", 0.0823, 0.5267, 0.8045], ["H", "4e", 0.3291, 0.7236, 0.8437], ["H", "4e", 0.4327, 0.7189, 0.0593], ["H", "4e", 0.4875, 0.722, 0.2302], ["S", "4e", 0.1628, 0.6765, 0.0423]], "relaxed_in": "r²SCAN+rVV10", "starting_structure": "a measured one from the Crystallography Open Database"}, "values": {"mean_charges_e": {"Dy": 2.32, "C": 0.93, "O": -1.37, "N": -1.33, "H": 0.42, "S": 4.09}, "charges_of_unlike_sites_e": {"C1": 1.75, "C2": 0.45, "C3": 0.43, "C4": 1.11, "O1": -1.28, "O2": -1.44, "O3": -1.43, "O4": -1.28, "O5": -1.42, "O6": -1.43, "O7": -1.3, "H1": 0.65, "H2": 0.64, "H3": 0.51, "H4": 0.14, "H5": 0.14}, "mean_basin_volumes_Å3": {"Dy": 13.0, "C": 7.8, "O": 15.6, "N": 13.7, "H": 3.4, "S": 3.5}}, "ground_state": {"method": "r²SCAN+rVV10", "program": "our DFT code", "energy_above_hull_meV_per_atom": 92, "magnetic_order_without_4f_moments": "none"}, "run_times": {"this_property": ["Our DFT code, r²SCAN+rVV10 single point with Bader charges (80 atoms, 50 k-points): 88 s on 16 vCPUs (AMD EPYC)."]}}